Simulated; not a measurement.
{"step": "SiICH2CHCH2* → SiCH2CHCH2* + I*", "face": "δ-Ni₂Si(100)", "about": "Part of a network of reactions for the thermal atomic layer deposition of Ni2Si on itself. The slab was cut from the crystal at rev-vdW-DF2's lattice (a = 5.016, b = 3.715, c = 7.040 Å), and is 6.9 Å thick, with its lowest 44% of atoms held and Ni outermost. In rev-vdW-DF2 it had the lowest surface energy, by only 1 to 3%, of 57 endings of 9 low-index faces that aren't polar, each in its smallest cell, at chemical potentials midway between those of the film's equilibria with its two neighbouring solids. In rev-vdW-DF2's tests of this slab with Cl, CO and an adatom, a finer k-mesh than the energies' moved an energy of adsorption by up to 0.007 eV (0.5%), a wider cell (where the site was the same) by 0.009 eV (0.7%), and more held layers by 0.07 eV (5.0%), where the percentages are of those energies' mean size. The film is taken to be this form of the crystal, though it may grow in another, or be amorphous.", "method": "Plane-wave PAW DFT in our DFT code. rev-vdW-DF2 made the structures and vibrations, from starts that learned potentials proposed, and r²SCAN+rVV10, optB88-vdW and RPBE are single points on those structures. optB88-vdW is close kin to rev-vdW-DF2, so their agreement shows little, and RPBE has no dispersion, so it binds large fragments too weakly. A star marks what is adsorbed. Each fragment is alone in its cell on a clean face, where a film that grows is crowded and rough. Energies are electronic, with no zero-point energy unless they say so. The slab is Ni48Si24, with its lowest 32 atoms held, in a cell of 1.05 nm² by 22.5 Å, with a dipole correction. Its k-mesh is 2×2 shifted for structures and 3×3 for energies, which are extrapolated from a Gaussian smearing of 0.2 eV. Each energy had a search for lower electronic states. rev-vdW-DF2's also tested for a magnet, and the other methods have spin only where it found one. Wavenumbers are with the slab held still, so by the reduced mass the stretch of a bond to one of its atoms is too low, by up to about half where that atom is much the lighter. Reactants and products are each at their lowest found, and apart, from runs that aren't among those timed here. Atoms count as bonded within 1.22 times the sum of their covalent radii plus 0.1 Å, and hollows of different stacking aren't told apart.", "search": "The learned potential PET-MAD began 18 scans and 40 guesses with the bonds half made, and refined the lowest, which it also tried at 24 other places. Another learned potential climbed from 32 copies of the lowest tops. DFT tried 2 of the lowest paths, and a lower one may exist. Moves between sites and conformers are taken to be faster than the step. One calculator jumped between all these structures, which is the likely cause of any warning on its trajectory's energy.", "known_errors": ["Against 15 barriers of small molecules on Ru, Rh, Ir and NiAl, derived from measurements (three are those of functionals that match molecular beams, one of them RPBE), the mean absolute error was 0.41 eV (46% of the mean size) in rev-vdW-DF2, 0.50 (55%) in r²SCAN+rVV10, 0.35 (39%) in optB88-vdW and 0.16 (18%) in RPBE. On average rev-vdW-DF2 put the 7 from the gas 0.56 eV (77%) too low, the 5 splittings on the surface 0.29 eV (31%) too low and the 3 recombinations 0.28 eV (22%) too high. In rev-vdW-DF2, 29 differences between them of over 0.2 eV (0.87 on average) were 58% off, and 86% had the right sign. So rev-vdW-DF2 missed our pass mark (0.2 eV and 25%, with differences under 50% off and 85% right in sign). RPBE met it. Trends between faces are barely tested. No measured case had a halogen, a precursor or a large ligand, or was on Mo or a silicide.", "A random 162 steps were searched again on PET-MAD alone, about three times as hard and from another seed. In rev-vdW-DF2 its top was over 0.1 eV lower (about 14% of a typical barrier) in 24, and that much higher in 11. Only 10 of the lower ones were converged saddles that lead to the products, and those were at most 0.5 eV lower.", "As a test of the program alone, VASP made r²SCAN+rVV10 single points on the same structures for 1099 steps of smaller fragments without spin. Its barriers differed from our DFT code's by a mean 0.004 eV (0.6% of their mean size), and by at most 0.03."], "outcome": "The top is a saddle that was converged on DFT's forces, with a negative curvature along its mode. DFT relaxations from its two sides gave the structures before and after it. Those could stop at 0.05 eV/Å, so either may be a shelf and no true minimum.", "top_above_the_reactants_eV": {"rev-vdW-DF2": 0.06, "r²SCAN+rVV10": 0.09, "optB88-vdW": 0.06, "RPBE": 0.04, "range": "0.05 eV, of values near zero (0.03 eV without RPBE)"}, "reaction_energy_eV": {"rev-vdW-DF2": -0.55, "r²SCAN+rVV10": -0.66, "optB88-vdW": -0.52, "RPBE": -0.58, "range": "0.14 eV, 24% of their mean size (0.14 eV without RPBE)", "signs": "agree"}, "rates": {"about": "By transition-state theory, at kT/h over the highest in free energy of the top and the two sides, with no tunnelling, diffusion or count of equivalent paths. Where two fragments meet, a constant is per site, and is to be multiplied by both coverages. The adsorbate's atoms vibrate harmonically on a rigid slab, with imaginary modes and those under 50 cm⁻¹ raised to that, which understates the entropy of what is loosely bound.", "°C": [200, 300, 400], "forward": {"rev-vdW-DF2_zero_point_change_to_the_top_eV": -0.01, "rev-vdW-DF2_prefactor_over_the_top_at_300_°C_per_s": "2.0e+12", "log10_rate_constant_per_s": {"rev-vdW-DF2": [11.7, 11.9, 11.9], "r²SCAN+rVV10": [11.4, 11.6, 11.7], "optB88-vdW": [11.7, 11.9, 11.9], "RPBE": [11.9, 12.0, 12.1], "range": [0.5, 0.4, 0.4], "range_without_RPBE": [0.3, 0.3, 0.2]}}, "backward": {"rev-vdW-DF2_zero_point_change_to_the_top_eV": -0.01, "rev-vdW-DF2_prefactor_over_the_top_at_300_°C_per_s": "1.7e+12", "log10_rate_constant_per_s": {"rev-vdW-DF2": [5.8, 6.9, 7.7], "r²SCAN+rVV10": [4.3, 5.7, 6.7], "optB88-vdW": [6.1, 7.2, 7.9], "RPBE": [5.7, 6.9, 7.7], "range": [1.8, 1.5, 1.2], "range_without_RPBE": [1.8, 1.5, 1.2]}}}, "in_rev-vdW-DF2": {"apart": {"SiICH2CHCH2*": "C to 1 Ni (×2); Si to 3 Ni and 2 Si; I to 1 Ni", "SiCH2CHCH2*": "C to 1 Ni (×2); Si to 4 Ni and 3 Si", "I*": "I to 2 Ni"}, "along_the_path": {"before": {"eV_against_the_top_on_the_structures_mesh": -0.06, "parting_Si9–I10_Å": 2.7, "bonded": "C to 1 Ni (×2); Si to 3 Ni and 2 Si; I to 1 Ni"}, "top": {"eV_against_the_top_on_the_structures_mesh": 0.0, "parting_Si9–I10_Å": 2.9, "bonded": "C to 1 Ni (×2); Si to 3 Ni and 2 Si; I to 1 Ni"}, "after": {"eV_against_the_top_on_the_structures_mesh": -0.08, "parting_Si9–I10_Å": 3.52, "bonded": "C to 1 Ni (×2); Si to 3 Ni and 2 Si; I to 2 Ni"}}, "at_the_top": {"bonds_to_the_slab_Å": {"C1–Ni(s)": [2.04], "C4–Ni(s)": [2.16], "Si9–Ni(s)": [2.24, 2.29, 2.42], "Si9–Si(s)": [2.87, 2.87], "I10–Ni(s)": [2.52]}, "own_bonds_Å": {"C1–C4": 1.42, "C4–C6": 1.51, "C6–Si9": 1.94, "Si9–I10": 2.9}, "bader_charge_e": 0.08, "bader_charges_e": {"C1": -0.14, "C4": -0.11, "C6": -0.62, "Si9": 1.04, "I10": -0.27}, "work_function_eV": {"clean": 4.95, "with_it": 4.55}, "d_band_centre_of_the_bonded_atoms_when_clean_eV": -1.55, "largest_move_of_a_slab_atom_Å": 0.66, "wavenumbers_cm-1": "25i 38 93 117 134 161 205 233 274 343 387 425 639 673 734 878 894 933 1028 1108 1164 1200 1342 1369 1444 2910 2956 3010 3015 3099", "structure_Å": "C1 0.00 0.00 1.98; H2 0.25 -1.01 2.31; H3 -0.98 0.36 2.30; C4 1.05 0.93 1.79; H5 0.79 1.99 1.90; C6 2.49 0.59 2.08; H7 2.67 -0.49 1.95; H8 2.70 0.83 3.14; Si9 3.84 1.50 1.03; I10 4.07 4.11 2.27; Ni(s) 0.12 0.24 -0.03; Ni(s) 3.78 1.45 -1.39; Si(s) 4.35 -0.75 -0.68; Si(s) 1.59 1.87 -0.69; Ni(s) 5.77 0.94 0.02; Ni(s) 3.17 3.43 0.01"}}, "run_times": ["a search for a fragment's poses with the learned potential PET-MAD (82 atoms): 774 s on 16 vCPUs (Intel Xeon).", "a search for a step's saddles with the learned potential PET-MAD (82 atoms): 554 s on 16 vCPUs (AMD EPYC).", "rev-vdW-DF2 search for a saddle and its ends in our DFT code, with the learned potential PET-MAD choosing the steps (82 atoms): 376 s on 16 vCPUs (AMD EPYC).", "rev-vdW-DF2 relaxation of a slab in our DFT code (72 atoms): 23 s on 16 vCPUs (AMD EPYC).", "rev-vdW-DF2 single point on a slab in our DFT code, with a search for lower electronic states, 3 runs (72 to 82 atoms): 21 to 615 s each on 16 vCPUs (AMD EPYC, Intel Xeon).", "r²SCAN+rVV10 single point on a slab in our DFT code, with a search for lower electronic states, 2 runs (72 to 82 atoms): 89 to 125 s each on 16 vCPUs (AMD EPYC).", "optB88-vdW single point on a slab in our DFT code, with a search for lower electronic states, 2 runs (72 to 82 atoms): 32 to 67 s each on 16 vCPUs (AMD EPYC).", "RPBE single point on a slab in our DFT code, with a search for lower electronic states, 2 runs (72 to 82 atoms): 26 to 84 s each on 16 vCPUs (AMD EPYC, Intel Xeon).", "searches for saddles and their ends with a learned potential, and not DFT (82 atoms): 8 s on one shared H100.", "rev-vdW-DF2 force constants of an adsorbate by finite differences in our DFT code, 2 runs (82 atoms): 441 to 665 s each on 16 vCPUs (AMD EPYC, Intel Xeon)."]}